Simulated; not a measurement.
{"formula": "SrCoGa4", "space_group": "Pmma", "property": "plasma frequency and Fermi velocity", "method": {"name": "r²SCAN", "program": "The DFT code and BoltzTraP2 26.3.1", "known_error": "In our tests on 28 metals, its plasma frequencies missed the measured ones by 13% in the median and were mostly too high, most of all in the magnets Fe and FeSn, at 1.7 and 2.6 times the measured."}, "notes": ["BoltzTraP2 interpolated the bands from 1092 irreducible k-points. The sums over the Fermi surface are at 300 K, without spin–orbit coupling. The plasma frequency is Drude's, unscreened. All electrons are taken to have one mean free path λ, which isn't calculated. Correlations that make electrons heavier are left out.", "The remaining notes are on the crystal's structure and ground state.", "r²SCAN puts the magnetic metals Cr, Fe and Co too low in energy beside many of their compounds, so one that has been made can seem unstable, most of all where that element is among its competing phases."], "structure": {"cell": {"a": 7.693, "b": 3.963, "c": 7.251}, "sites": [["Sr", "2e", 0.25, 0, 0.396], ["Co", "2e", 0.25, 0, 0.8306], ["Ga", "2a", 0, 0, 0], ["Ga", "2f", 0.25, 0.5, 0.0557], ["Ga", "4j", 0.0733, 0.5, 0.7216]], "relaxed_in": "r²SCAN", "starting_structure": "a calculated one from the Alexandria database"}, "values": {"plasma_frequency_eV": 3.7, "rms_fermi_velocity_1e5_m_per_s": 5.32, "resistivity_times_mean_free_path_1e-16_ohm_m2": 20.3, "lowest_plasma_frequency_eV": 3.15, "highest_plasma_frequency_eV": 4.12, "resistivity_times_mean_free_path_along_best_axis_1e-16_ohm_m2": 17.1, "resistivity_times_mean_free_path_along_worst_axis_1e-16_ohm_m2": 26.4}, "ground_state": {"method": "r²SCAN", "program": "dft", "energy_above_hull_meV_per_atom": 59, "magnetic_order": "none"}, "notes_on_the_results": {"notes": ["The plasma frequency is 4.12 eV along b, 3.77 along a and 3.15 along c, with a root mean square of 3.70. On their own k-mesh, these sums have 0.34 states per eV and atom at the Fermi level.", "The resistivity times λ is 17.1 × 10⁻¹⁶ Ω m² along b, 19.5 along a and 26.4 along c, with a harmonic mean of 20.3."]}, "run_times": {"this_property": ["r²SCAN single point with band energies, 7 runs (12 atoms, 224 k-points): from 11 s (bands at 176 k-points) to 39 s (bands at 1,092 k-points) on 16 vCPUs, summing to 2.5 min.", "BoltzTraP2, band interpolation and Boltzmann transport, 4 runs (12 atoms): from 4 s (7 bands, 72 irreducible k-points) to 9 s (8 bands, 1,092 irreducible k-points) on 4 vCPUs (Intel Xeon), summing to 23 s.", "Together these used 41 vCPU-minutes."]}}